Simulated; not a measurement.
{"formula": "BaCaPtO3", "space_group": "C2/m", "property": "relaxed structure and formation energy", "method": {"name": "r²SCAN", "program": "dft", "known_error": "On oxides and halides in our tests, it missed measured formation enthalpies by 0.07 eV per atom and volumes by 1% on average. Its competing phases and elements may have used one too. Put on one zero, their energies agreed within 0.13 meV per atom in nine of ten, but about one magnetic run in fifty ended in another state."}, "notes": ["A learned potential took the relaxation's first steps, and DFT finished it. No distortion of lower symmetry was looked for, except any that an order of spins or orbitals brings, so the crystal may be unstable against one.", "The values with spin–orbit coupling rest on a further run, with no atom moved. All the others leave it out.", "The hull is built from a list of measured and predicted phases of these elements, in the same method. Most of those were relaxed by a learned potential and then loosely by DFT, which in a few left the potential's cell as it was.", "In our tests the cohesive energies of 22 transition metals missed by 0.4 eV per atom on average, and a compound carries its elements' errors in proportion.", "A label such as O1 counts that element's sites, in the structure's order.", "The formation energy is relative to bcc Ba, fcc Ca, fcc Pt and O₂ molecules.", "Our list of phases has no other structure of this formula, so none was compared.", "In our tests on compounds of Rh, Ir, Pd, Pt or Au with oxygen or a halogen, the gap in r²SCAN was typically 30 to 50% narrower than HSE06's, which may itself be too wide."], "structure": {"cell": {"a": 13.227, "b": 3.959, "c": 7.354, "beta": 105.84}, "sites": [["Ba", "4i", 0.1439, 0, 0.076], ["Ca", "4i", 0.1497, 0, 0.5693], ["Pt", "4i", 0.4977, 0, 0.7336], ["O", "4i", -0.0006, 0, 0.3041], ["O", "4i", 0.335, 0, 0.6466], ["O", "4i", 0.3418, 0, 0.1931]], "relaxed_in": "r²SCAN", "before_relaxation": {"source": "a calculated one from the Alexandria database", "space_group": "C2/m", "cell": {"a": 13.394, "b": 3.993, "c": 7.49, "beta": 105.97}, "sites": [["Ba", "4i", 0.1446, 0, 0.077], ["Ca", "4i", 0.1494, 0, 0.5695], ["Pt", "4i", 0.4974, 0, 0.7362], ["O", "4i", 0.0001, 0, 0.3079], ["O", "4i", 0.3345, 0, 0.6472], ["O", "4i", 0.3423, 0, 0.1911]]}}, "values": {"formation_energy_eV_per_atom": -2.236, "energy_above_hull_meV_per_atom": 59, "cohesive_energy_eV_per_atom": 5.29, "band_gap_eV": 1.12, "gap_is_direct": false, "least_direct_gap_eV": 1.31, "density_g_per_cm3": 7.54, "volume_Å3_per_atom": 15.44, "magnetic_order": "none", "formation_energy_with_spin_orbit_eV_per_atom": -2.233, "band_gap_with_spin_orbit_eV": 1.1, "least_direct_gap_with_spin_orbit_eV": 1.16, "dimensions_of_bonding": 3, "is_polar": false, "nearest_neighbours_Å": {"Pt–O": 2.0, "Ca–O": 2.36, "Ba–O": 2.52}, "neighbours": {"Ba": "7 O at 2.52 to 2.92 Å", "Ca": "7 O at 2.36 to 2.62 Å", "Pt": "4 O (2 at 2.00, 1 at 2.04 and 1 at 2.07 Å) [PtO₄ square]", "O1": "2 Pt at 2.00 Å (163° apart), 2 Ca at 2.37 and 2.40 Å and 2 Ba at 2.87 and 2.92 Å", "O2": "1 Pt at 2.07 Å, 3 Ca (1 at 2.36 and 2 at 2.58 Å) and 2 Ba at 2.80 Å", "O3": "1 Pt at 2.04 Å, 3 Ba (1 at 2.52 and 2 at 2.84 Å) and 2 Ca at 2.62 Å"}, "shortest_distances_of_other_pairs_Å": {"Ca–Pt": 3.21, "Ba–Pt": 3.29, "Pt–Pt": 3.45, "Ba–Ca": 3.61, "Ba–Ba": 3.66, "Ca–Ca": 3.67}, "lowest_mixture_of_other_formulas": [{"formula": "Ba4Pt3O9", "space_group": "P1", "share_of_atoms": 0.444, "formation_energy_eV_per_atom": -1.93, "structure_is_from": "the Materials Project"}, {"formula": "CaO", "space_group": "Fm-3m", "share_of_atoms": 0.333, "formation_energy_eV_per_atom": -3.219, "structure_is_from": "the Materials Project"}, {"formula": "Ba2PtO3", "space_group": "Immm", "share_of_atoms": 0.167, "formation_energy_eV_per_atom": -2.184, "structure_is_by_analogy": true}, {"formula": "Pt", "share_of_atoms": 0.056}], "energy_above_that_mixture_meV_per_atom": 59}, "notes_on_the_results": {"notes": ["Through its 7 O, Ba shares faces with 2 Ca, edges with 5 Ba, 2 Ca and 4 Pt, and corners with 6 Ca and 1 Pt. Through its 7 O, Ca shares faces with 2 Ba, edges with 2 Ba, 5 Ca and 4 Pt, and corners with 6 Ba and 1 Pt. Through its 4 O, Pt shares edges with 4 Ba and 4 Ca, and corners with 1 Ba, 1 Ca and 2 Pt (Pt–O–Pt 163°).", "No moments survive from a start with parallel spins.", "The band gap is indirect, from the zone-boundary point k = (0.5, 0.5, 0) to the zone-boundary point k = (1, 0, 0). The least direct gap lies at the zone-boundary point k = (0.5, 0.5, 0). Here k is in the reciprocal axes of the conventional cell."]}, "run_times": {"relaxation_and_ground_state": ["The learned potential PET-MAD, first guess at the structure, which DFT may not use (12 atoms): 16 s on 4 vCPUs (AMD EPYC).", "r²SCAN single point, 3 runs (12 atoms): from 8 s (36 k-points) to 18 s (225 k-points) on 4 vCPUs (AMD EPYC), summing to 39 s.", "r²SCAN relaxation (12 atoms, 60 k-points, 6 steps): 19 s on 4 vCPUs (AMD EPYC).", "r²SCAN single point with band energies (12 atoms, 60 k-points, bands at 87 k-points): 10 s on 16 vCPUs (AMD EPYC).", "r²SCAN single point with band energies (12 atoms, 60 k-points, bands at 17 k-points): 14 s on 4 vCPUs (AMD EPYC).", "r²SCAN+SOC single point with band energies (12 atoms, 36 k-points, bands at 11 k-points): 11 s on 16 vCPUs (AMD EPYC).", "Together these used 11 vCPU-minutes."]}}